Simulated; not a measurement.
{"formula": "TlTaS3", "space_group": "Pnma", "property": "relaxed structure and ground state", "method": {"name": "OFR2", "program": "VASP 6.6.1", "in_general": "The crystal is relaxed with density functional theory in VASP, a plane-wave PAW code, using OFR2, a meta-GGA functional that takes the density's Laplacian in place of the orbitals' kinetic energy, with spin. DFT starts from a learned potential's guess (PET-MAD or PET-OMat) where that lies near the starting structure, and from the starting structure too where the guess goes far. A few collinear magnetic orders are tried wherever a moment survives, and the relaxation keeps the starting symmetry unless such an order lowers it. All this is at 0 K, for perfectly ordered crystals, without zero-point energy, spin–orbit coupling, a Hubbard U or long-range dispersion forces. VASP gives the energies, forces and stresses, and our own optimiser moves the atoms and the cell, with the stress corrected for the finite cutoff. In our tests 14 of 17 magnets with up to four atoms gave a result, for 4 to 38 core-hours each, and most larger ones hadn't after three hours on 16 CPUs. Its stress missed its energy's slope by enough to move the volumes of elemental H, Mn and Fe by 4 to 5%, and its forces on Zr were noisy by up to 0.08 eV/Å. Two elements that it doesn't take here converged in it to energies that seem too low by over 0.1 eV per atom, and a compound could do the same.", "caveats": ["Spin–orbit coupling, which is left out, may narrow or close this gap. In our tests on 202 insulators with thallium, pooled over methods from PBE and r²SCAN to hybrids and G₀W₀, it took 0.15 eV off the gap in the median, and up to 1.0.", "In our tests this functional took one or more elements, which it isn't run on, to energies that seem too low by over 0.1 eV per atom. A compound could do the same."]}, "structure": {"cell": {"a": 9.2, "b": 3.487, "c": 14.268}, "sites": [["Tl", "4c", 0.0257, 0.25, 0.1722], ["Ta", "4c", 0.3388, 0.25, 0.9301], ["S", "4c", 0.2445, 0.25, 0.785], ["S", "4c", 0.3117, 0.25, 0.5004], ["S", "4c", 0.4763, 0.25, 0.0992]], "relaxed_in": "OFR2", "starting_structure": "a measured one from the Crystallography Open Database", "before_relaxation": {"space_group": "Pnma", "cell": {"a": 9.228, "b": 3.503, "c": 14.209}, "sites": [["Tl", "4c", 0.0272, 0.25, 0.1708], ["Ta", "4c", 0.3393, 0.25, 0.9306], ["S", "4c", 0.2454, 0.25, 0.7854], ["S", "4c", 0.3105, 0.25, 0.5015], ["S", "4c", 0.4758, 0.25, 0.1]]}}, "values": {"volume_Å3_per_atom": 22.89, "density_g_per_cm3": 6.99, "formation_energy_eV_per_atom": -0.88, "band_gap_eV": 0.47, "least_direct_gap_eV": 0.49, "magnetic_order": "none"}, "measured": ["Measured at an unlisted temperature: a = 9.228 Å, b = 3.503 Å and c = 14.209 Å (Teske et al., Zeitschrift für anorganische und allgemeine Chemie 628, 1511, 2002; COD 1535386). The relaxed volume is 0.3% smaller. In the measured cell, the relaxed fractional coordinates put every atom within 0.03 Å of its measured place."], "notes_on_the_results": {"notes": ["Relaxed TlTaS₃: space group Pnma, 20 atoms in the primitive cell, 22.89 Å³ per atom, 6.99 g/cm³", "Neighbours: Tl has 8 S at 3.10 to 3.36 Å and 2 Tl at 3.49 Å. Ta has 6 S at 2.24 to 2.72 Å [TaS₆ octahedron, uneven bonds, angles 80 to 99°]. S1 has 1 Ta at 2.24 Å and 4 Tl (2 at 3.10 and 2 at 3.18 Å). S2 has 2 Ta at 2.44 Å (91° apart) and 3 Tl (1 at 3.15 and 2 at 3.36 Å). S3 has 3 Ta (2 at 2.47 and 1 at 2.72 Å) and 1 Tl at 3.29 Å. The shortest Ta–Ta distance is 3.49 Å.", "Formation energy: −0.880 eV per atom, from hcp Tl (space group P6_3/mmc), bcc Ta (space group Im-3m) and orthorhombic S₈ (space group Fddd).", "Magnetism: no moments survive from a start with parallel spins.", "Band gap (OFR2): 0.47 eV, indirect, from Γ to a point near k = (0.25, 0, 0). At their nearest, the two edges' k-points lie 0.17 Å⁻¹ apart. The least direct gap is 0.49 eV, at a point near k = (0.17, 0, 0). Spin–orbit coupling, which is left out, may narrow or close this gap. In our tests on 202 insulators with thallium, pooled over methods from PBE and r²SCAN to hybrids and G₀W₀, it took 0.15 eV off the gap in the median, and up to 1.0. Here k is in the reciprocal axes of the conventional cell."]}, "run_times": {"this_calculation": ["VASP, OFR2 single point (20 atoms, 12 k-points, spin-polarised, light settings): 8.4 min on 4 vCPUs (AMD EPYC).", "VASP, OFR2 single point (20 atoms, 64 k-points): 5.8 min on 16 vCPUs (Intel Xeon).", "The learned potential PET-OMat, finite-difference Hessian to precondition DFT's relaxation, 2 runs (20 atoms): 8 s each on 4 vCPUs.", "VASP, OFR2 relaxation, 2 runs (20 atoms): 8.4 min (60 k-points, 3 steps) and 15 min (20 k-points, 5 steps) on 16 vCPUs.", "VASP, OFR2 single point with band energies (20 atoms, 60 k-points, bands at 113 k-points): 17 min on 16 vCPUs (Intel Xeon).", "Together these used 13 vCPU-hours."]}}